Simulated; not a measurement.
{"formula": "ScAu4", "space_group": "I4/m", "property": "electron–phonon coupling and superconductivity", "method": {"name": "Harmonic phonons and their coupling to the electrons by linear response in PBEsol, with spin–orbit coupling, and then the isotropic Eliashberg equations, with an assumed μ* of 0.13, the conventional value (arXiv:cond-mat/9604124), which we take at the phonons' root mean square energy", "program": "dft", "known_error": "In our tests on 11 heavy superconductors it gave 0.4 to 3.4 times the measured transition temperatures, and typically 0.8 times."}, "notes": ["The mesh of phonons stands for a supercell 12 Å wide. The electrons' smearing of 0.4 eV, with which the phonons were calculated, can hide a weak charge-density wave. For the sums over the Fermi surface, the phonons and their coupling were interpolated onto a much denser mesh.", "A transition temperature of zero means that none was found down to 0.1 K.", "It's in PBEsol since we don't run r²SCAN's linear response with spin–orbit coupling."], "caution": "Some of these results are doubtful; see the notes after them.", "values": {"electron_phonon_coupling_lambda": 0.18, "lambda_by_the_element_that_moves": {"Sc": 0.03, "Au": 0.15}, "three_lowest_branches_share_of_lambda_percent": 29, "most_strongly_coupled_share_of_the_zone_that_gives_half_of_lambda_percent": 43, "superconducting_temperature_K": 0.0, "superconducting_temperature_at_other_mu_star_K": {"0.10": 0, "0.16": 0}, "superconducting_temperature_anisotropic_K": 0.0, "sommerfeld_coefficient_with_phonon_enhancement_mJ_per_K2_per_mol_of_formula_units": 3.9, "states_of_both_spins_at_fermi_level_per_eV_per_atom": 0.28, "plasma_energy_eV": 4.4, "root_mean_square_fermi_speed_1e6_m_per_s": 0.67, "coupling_weighted_logarithmic_mean_phonon_energy_meV": 11, "coupling_weighted_root_mean_square_phonon_energy_meV": 15, "lambda_times_mean_square_phonon_energy_meV2": 40, "phonon_energy_below_which_half_of_lambda_lies_meV": 9.9, "highest_phonon_energy_meV": 29}, "structure": {"cell": {"a": 6.611, "c": 4.051}, "sites": [["Sc", "2a", 0, 0, 0], ["Au", "8h", 0.203, 0.3976, 0]], "relaxed_in": "r²SCAN", "starting_structure": "a calculated one from the Materials Project"}, "ground_state": {"method": "r²SCAN", "program": "dft", "energy_above_hull_meV_per_atom": 0, "magnetic_order": "none"}, "notes_on_the_results": {"notes": ["The values aren't for the structure given, but for the one to which it relaxes again in PBEsol without spin–orbit coupling, where its volume is 2.7% smaller.", "With an eighth of the points on the mesh for the Fermi surface, λ comes out within 1%. The full mesh's density of states is within 3% of the converged one. The phonons' own mesh wasn't refined. The phonons were calculated directly at none of the wavevectors that would double the primitive cell, so an instability there could be missed."]}, "run_times": {"this_property": ["PBEsol single point, 2 runs (5 atoms): 5 s (96 k-points) and 14 s (1,215 k-points) on 4 vCPUs (AMD EPYC).", "PBEsol relaxation (5 atoms, 500 k-points, 5 steps): 17 s on 4 vCPUs (AMD EPYC).", "PBEsol+SOC DFPT electron–phonon coupling with its ground state, Boltzmann resistivity and Eliashberg equations (5 atoms, 9×9×9 k-mesh, 3×3×3 q-mesh, 20×20×20 fine k- and q-mesh): 3.3 h on 60 vCPUs (Intel Xeon).", "Together these used 199 vCPU-hours."]}}